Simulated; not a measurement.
{"formula": "LiMg2Ga", "space_group": "Fm-3m", "property": "dilute substitutional solute", "of": {"solute": "Si"}, "method": {"name": "r²SCAN supercell, relaxed in a fixed cell and corrected for its strain", "program": "dft", "known_error": "In pure non-magnetic metals, plain r²SCAN missed 22 measured heats of solution by 0.13 eV on average and up to 0.5, 32 changes of volume by 0.6 Å³ and up to 3.8, with transition metals' the worst, and 18 bindings with a vacancy by 0.07 eV and up to 0.2, and all three heats at saturation were 0.3 to 0.7 eV too high; no compound was checked."}, "notes": ["One atom of Si took the place of one of Ga or Mg or Li in a supercell of 48 atoms that repeats every 9.4 Å, and the atoms were relaxed in the fixed cell. Each of three unlike sites was calculated."], "structure": {"cell": {"a": 6.616}, "sites": [["Li", "4a", 0, 0, 0], ["Mg", "8c", 0.25, 0.25, 0.25], ["Ga", "4b", 0.5, 0.5, 0.5]], "relaxed_in": "r²SCAN", "starting_structure": "a measured one from the Crystallography Open Database"}, "values": {"heat_of_solution_from_its_element_eV": null, "heat_of_solution_at_saturation_eV": null, "change_of_volume_Å3_per_solute_atom": null, "strongest_binding_with_a_neighbouring_vacancy_eV": null}, "ground_state": {"method": "r²SCAN", "program": "dft", "energy_above_hull_meV_per_atom": 3, "magnetic_order": "none"}, "notes_on_the_results": {"notes": ["With the Si on Mg, a check fails. One Li lies 7.2 Å away, about as far as the supercell reaches, yet its bond to one Ga, which is 5.5 Å from the defect, goes from 3.31 to 3.03 Å. So the distortion may be that of the defect and its copies together, and a lone one's may differ. So the numbers below are only as calculated, and none counts as a value.", "Its heat of solution on Ga is −0.02 eV, counted from Si (space group Fd-3m). That is for the growth of the host that favours the solute most, with a chemical potential, counted from the element at 0 K, of −0.60 eV for Ga, in equilibrium with elemental Mg, solid Li₃Mg₄Ga₂ from Alexandria and solid LiMg₄Ga₂ from Alexandria. The heat would be 0.77 eV on Mg and 1.07 eV on Li, in the growth that favours each. At saturation the heat on Ga is 0.63 eV, with chemical potentials, counted from the elements at 0 K, of −0.65 eV for Si and −0.60 eV for Ga, in equilibrium with elemental Mg, solid Li₃Mg₄Ga₂ from Alexandria, solid LiMg₄Ga₂ from Alexandria and solid Li₂MgSi from the Materials Project. That heat depends on how stable solid Li₃Mg₄Ga₂ and solid LiMg₄Ga₂ really are, for which only a predicted structure was used. The higher the heat at saturation, the less dissolves.", "With the Si on Ga, relaxing moves the nearest atoms: 8 Mg by under 0.01 Å; 6 Li by 0.03 Å outwards. The Si stays on the site, and as nearest neighbours has 8 Mg at 2.87 Å and 6 Li at 3.34 Å. By the cell's stress and the host's bulk modulus, each atom of Si would shrink the crystal by 1.8 Å³, or 10% of a mean atom's volume. This state has no moments, and no run started with one on the solute.", "On Li the Si would change the volume by +5.5 Å³, and has 8 Mg at 2.79 Å and 6 Ga at 3.36 to 3.41 Å.", "Its binding energy with a vacancy of Mg at 2.86 Å is 0.22 eV, so they attract. There the Si, which is on Ga, moves 0.04 Å towards the empty site. With other neighbours it is 0.08 eV for Li at 3.31 Å. Each is counted from the solute and the vacancy in cells of their own, with every cell corrected for its strain. A lone vacancy takes −0.33 eV on Mg and −0.24 eV on Li, in the growth for which the heat of solution is given. In the cell that gives the binding of 0.22 eV, one Mg lies 5.5 Å away, about as far as the supercell reaches, yet its bond to one Mg, which is 4.7 Å from the defect, goes from 3.31 to 3.53 Å. So the distortion may be that of the defect and its copies together, and a lone one's may differ.", "No site between the atoms was calculated. Each cell was relaxed again after the Si, or a lone vacancy's neighbour, had been pushed 0.3 Å off its place, so that no symmetry could hold it. That lowered the cell's energy by 0.49 eV for the lone Si on Mg, and the results above are for that form. A lower form may still have been missed. Zero-point motion and the entropy of vibrations are left out."]}, "run_times": {"this_property": ["Choice of a supercell: 4 s on 16 vCPUs (Intel Xeon).", "r²SCAN single point, 3 runs (4 atoms, 12×12×12 k-mesh): 4 to 5 s each on 4 vCPUs (Intel Xeon), summing to 13 s.", "r²SCAN single point, 8 runs (144 k-points): from 39 s (47 atoms) to 2.4 min (48 atoms) on 16 vCPUs (Intel Xeon), summing to 11 min.", "r²SCAN relaxation in a fixed cell, 22 runs (18 k-points): from 10 s (48 atoms, 3 steps) to 2.0 min (47 atoms, 10 steps) on 16 vCPUs, summing to 15 min.", "Together these used 7.1 vCPU-hours.", "Its runs, timed or not, include those on the perfect crystal, but not any shared ones behind its elements' energies and its competing phases."]}}